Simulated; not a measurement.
{"formula": "Ba2RuOsO6", "space_group": "R-3m", "property": "electric field gradients and quadrupole couplings", "method": {"name": "r²SCAN", "program": "dft", "known_error": "These runs use the DFT code's usual PAW data, as the ground state did."}, "notes": ["The gradients are for atoms at rest. Vzz is the tensor's principal value of largest size. A coupling is the size of eQVzz/h, for the isotope's tabulated quadrupole moment Q (Stone, IAEA, INDC(NDS)-0833, 2021). A site's number counts its element's sites in the structure's order.", "Spin–orbit coupling is left out, which can move the gradients at and beside Os. In our tests it moved some heavy elements' by next to nothing, and Bi's in Bi₂Se₃ by over half.", "The gradient at Os depends on how its open d shell is filled, which spin–orbit coupling, left out here, can change. In our tests on four salts of Fe with nearly degenerate d orbitals, the splittings were mostly 1.6 to 3 times too large.", "The remaining notes are on the crystal's structure and ground state.", "Without a U, r²SCAN can turn an insulating oxide or halide with moments into a metal.", "The magnetic orders were compared without spin–orbit coupling, which is strong on Os, and can change which is lowest.", "r²SCAN can give a metal moments that are too large, or that the real one lacks, and can choose the wrong order."], "caution": "Some of these results are doubtful; see the notes after them.", "values": {"sites": {"Ba1": {"Vzz_1e21_V_per_m2": 3.36, "asymmetry": 0.0, "isotope": "137Ba", "quadrupole_coupling_size_MHz": 19.2, "highest_NQR_line_MHz": 9.58}, "Ba2": {"Vzz_1e21_V_per_m2": 1.88, "asymmetry": 0.0, "isotope": "137Ba", "quadrupole_coupling_size_MHz": 10.7, "highest_NQR_line_MHz": 5.37}, "Ru": {"Vzz_1e21_V_per_m2": 6.61, "asymmetry": 0.0, "isotope": "101Ru", "quadrupole_coupling_size_MHz": 73.6, "highest_NQR_line_MHz": 22.1}, "Os1": {"Vzz_1e21_V_per_m2": -2.13, "asymmetry": 0.0, "Vzz_axis": "along c", "isotope": "189Os", "quadrupole_coupling_size_MHz": 44.2, "highest_NQR_line_MHz": 22.1}, "Os2": {"Vzz_1e21_V_per_m2": 0.95, "asymmetry": 0.0, "Vzz_axis": "along c", "isotope": "189Os", "quadrupole_coupling_size_MHz": 19.7, "highest_NQR_line_MHz": 9.87}, "O1": {"Vzz_1e21_V_per_m2": -6.18, "asymmetry": 0.26, "isotope": "17O", "quadrupole_coupling_size_MHz": 3.82, "highest_NQR_line_MHz": 1.13}, "O2": {"Vzz_1e21_V_per_m2": 9.65, "asymmetry": 0.07, "isotope": "17O", "quadrupole_coupling_size_MHz": 5.97, "highest_NQR_line_MHz": 1.79}}}, "structure": {"cell": {"a": 5.769, "c": 28.476}, "sites": [["Ba", "6c", 0, 0, 0.1255], ["Ba", "6c", 0, 0, 0.2879], ["Ru", "6c", 0, 0, 0.4114], ["Os", "3a", 0, 0, 0], ["Os", "3b", 0, 0, 0.5], ["O", "18h", 0.1568, 0.8432, 0.4575], ["O", "18h", 0.16, 0.84, 0.0393]], "relaxed_in": "r²SCAN", "starting_structure": "a calculated one from the Alexandria database"}, "ground_state": {"method": "r²SCAN", "program": "dft", "energy_above_hull_meV_per_atom": 7, "magnetic_order": "antiferromagnetic", "kind_of_order_is_decided_in_this_method": false}, "notes_on_the_results": {"notes": ["At Os1, a coarser mesh of k-points changes the gradient by 6%.", "By Löwdin's projections in the DFT code, Os1's d orbitals hold 5.80 electrons, and dxy + dx²−y² − (dxz + dyz)/2 − dz² is −0.04, with z along the axis of Vzz; Os2's d orbitals hold 5.93 electrons, and dxy + dx²−y² − (dxz + dyz)/2 − dz² is +0.11, with z along the axis of Vzz. These counts move charge from anions to cations, so they compare only between sites with like neighbours, and to about 0.03 electron. A positive imbalance makes Vzz more positive, but uneven p orbitals, which aren't counted, often outweigh it.", "At Ba1, Ba2, Ru, O1 and O2, a coarser mesh of k-points may change the gradient by up to a quarter, or by 0.04 × 10²¹ V/m² where it is small.", "We haven't compared a gradient at Os1 and Os2 with measurement, so the known error doesn't cover it.", "The gradients are those of the magnetic state, whose order, uneven filling of the orbitals or slight distortion can give a site a gradient or an asymmetry that the structure's symmetry forbids. Where it makes a site's atoms differ, the largest is given. Vzz runs from +3.15 to +3.36 at Ba1, from +4.88 to +6.61 at Ru and from −6.18 to −5.88 at O1. An NQR line leaves out the hyperfine field of that order, which would split it.", "The remaining notes are on the crystal's structure and ground state.", "The Os ions lie on a symmetry axis and, by a rough count from the net moment, may have their d level partly filled. Uniform strains that split it led to no clearly lower state, but no run started from a Jahn–Teller distortion that alternates from ion to ion. So r²SCAN could have missed a gap that needs such a distortion, or an order of the orbitals or charges.", "Spin–orbit coupling takes the ground state's density of states at the Fermi level from 0.25 to 0.31 per eV per atom."]}, "run_times": {"this_property": ["r²SCAN single point with electric field gradients (40 atoms, 196 k-points, spin-polarised): 4.1 min on 16 vCPUs (Intel Xeon).", "r²SCAN single point with electric field gradients on a coarser k-mesh as a check (40 atoms, 98 k-points, spin-polarised): 8.8 min on 4 vCPUs (Intel Xeon).", "r²SCAN single point (40 atoms, 196 k-points, spin-polarised): 4.1 min on 16 vCPUs (Intel Xeon).", "Together these used 2.8 vCPU-hours."]}}